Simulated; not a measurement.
{"formula": "YSc3Se4", "space_group": "Cmmm", "property": "plasma frequency and Fermi velocity", "method": {"name": "r²SCAN", "program": "The DFT code and BoltzTraP2 26.3.1", "known_error": "In our tests on 28 metals, its plasma frequencies missed the measured ones by 13% in the median and were mostly too high, most of all in the magnets Fe and FeSn, at 1.7 and 2.6 times the measured."}, "notes": ["BoltzTraP2 interpolated the bands from 3913 irreducible k-points. The sums over the Fermi surface are at 300 K, without spin–orbit coupling. The plasma frequency is Drude's, unscreened. All electrons are taken to have one mean free path λ, which isn't calculated. Correlations that make electrons heavier are left out."], "structure": {"cell": {"a": 7.842, "b": 11.08, "c": 3.918}, "sites": [["Y", "2a", 0, 0, 0], ["Sc", "2b", 0.5, 0, 0], ["Sc", "4f", 0.25, 0.25, 0.5], ["Se", "4h", 0.2606, 0, 0.5], ["Se", "4i", 0, 0.2553, 0]], "relaxed_in": "r²SCAN", "starting_structure": "a calculated one from the Alexandria database"}, "values": {"plasma_frequency_eV": 5.52, "rms_fermi_velocity_1e5_m_per_s": 6.5, "resistivity_times_mean_free_path_1e-16_ohm_m2": 11.0, "lowest_plasma_frequency_eV": 5.5, "highest_plasma_frequency_eV": 5.56, "resistivity_times_mean_free_path_along_best_axis_1e-16_ohm_m2": 10.8, "resistivity_times_mean_free_path_along_worst_axis_1e-16_ohm_m2": 11.1}, "ground_state": {"method": "r²SCAN", "program": "dft", "energy_above_hull_meV_per_atom": 37, "magnetic_order": "none"}, "notes_on_the_results": {"notes": ["The plasma frequency is 5.56 eV along b, 5.50 along a and 5.50 along c, with a root mean square of 5.52. On their own k-mesh, these sums have 0.59 states per eV and atom at the Fermi level.", "The resistivity times λ is 10.8 × 10⁻¹⁶ Ω m² along b, 11.0 along a and 11.1 along c, with a harmonic mean of 11.0."]}, "run_times": {"this_property": ["r²SCAN single point with band energies (8 atoms, 250 k-points, bands at 80 k-points): 18 s on 4 vCPUs (AMD EPYC).", "r²SCAN single point with band energies, 9 runs (8 atoms, 250 k-points): from 9 s (bands at 198 k-points) to 45 s (bands at 1,956 k-points) on 16 vCPUs (AMD EPYC), summing to 2.9 min.", "BoltzTraP2, band interpolation and Boltzmann transport, 4 runs (8 atoms, 6 bands): from 4 s (80 irreducible k-points) to 9 s (1,343 irreducible k-points) on 4 vCPUs (AMD EPYC), summing to 25 s.", "BoltzTraP2, band interpolation and Boltzmann transport (8 atoms, 6 bands, 3,913 irreducible k-points): 59 s on 32 vCPUs (AMD EPYC).", "Together these used 80 vCPU-minutes."]}}